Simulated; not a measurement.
{"formula": "ScCuGa2", "space_group": "Cmcm", "property": "electric field gradients and quadrupole couplings", "method": {"name": "r²SCAN", "program": "dft", "known_error": "In our tests on 74 crystals, 83 quadrupole couplings of various elements lay typically 10% from the measured ones, and within 25% four times in five, though small ones can be far off."}, "notes": ["The gradients are for atoms at rest. Vzz is the tensor's principal value of largest size. A coupling is the size of eQVzz/h, for the isotope's tabulated quadrupole moment Q (Stone, IAEA, INDC(NDS)-0833, 2021). A site's number counts its element's sites in the structure's order."], "caution": "Some of these results are doubtful; see the notes after them.", "structure": {"cell": {"a": 3.509, "b": 18.348, "c": 4.076}, "sites": [["Sc", "4c", 0, 0.104, 0.25], ["Cu", "4c", 0, 0.336, 0.25], ["Ga", "4c", 0, 0.4638, 0.25], ["Ga", "4c", 0, 0.7407, 0.25]], "relaxed_in": "r²SCAN", "starting_structure": "a calculated one from the Alexandria database"}, "values": {"sites": {"Sc": {"Vzz_1e21_V_per_m2": 2.02, "asymmetry": 0.35, "isotope": "45Sc", "quadrupole_coupling_size_MHz": 10.8, "highest_NQR_line_MHz": 2.28}, "Cu": {"Vzz_1e21_V_per_m2": 1.61, "asymmetry": 0.81, "Vzz_axis": "along a", "isotope": "63Cu", "quadrupole_coupling_size_MHz": 8.57, "highest_NQR_line_MHz": 4.72}, "Ga1": {"Vzz_1e21_V_per_m2": 7.97, "asymmetry": 0.38, "isotope": "69Ga", "quadrupole_coupling_size_MHz": 32.9, "highest_NQR_line_MHz": 16.9}, "Ga2": {"Vzz_1e21_V_per_m2": -6.18, "asymmetry": 0.75, "isotope": "69Ga", "quadrupole_coupling_size_MHz": 25.6, "highest_NQR_line_MHz": 13.9}}}, "ground_state": {"method": "r²SCAN", "program": "dft", "energy_above_hull_meV_per_atom": 44, "magnetic_order": "none"}, "notes_on_the_results": {"notes": ["By Löwdin's projections, Cu's d orbitals hold 9.69 electrons, and dxy + dx²−y² − (dxz + dyz)/2 − dz² is −0.03, with z along the axis of Vzz. These counts move charge from anions to cations, so they compare only between sites with like neighbours, and to about 0.03 electron. A positive imbalance makes Vzz more positive, but uneven p orbitals, which aren't counted, often outweigh it.", "At Sc, Ga1 and Ga2, a coarser mesh of k-points may change the gradient by up to a quarter, or by 0.04 × 10²¹ V/m² where it is small.", "Where the asymmetry is near 1, Vzz's sign and axis say little.", "The remaining notes are on the crystal's structure and ground state.", "The crystal lies 44 meV per atom above another structure of this formula, one from Alexandria in space group Cmcm too but with its atoms arranged differently."]}, "run_times": {"this_property": ["r²SCAN single point with electric field gradients, 2 runs (8 atoms): 16 s (1,440 k-points) and 21 s (3,000 k-points) on 16 vCPUs.", "r²SCAN single point (8 atoms, 720 k-points): 41 s on 4 vCPUs (Intel Xeon).", "Together these used 13 vCPU-minutes."]}}